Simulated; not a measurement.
{"subject": "A substitution in water: the B–O bond of O[B:1](O)[OH:2], attacked in water by H₂O₂, keeping its O–O bond, with 3 further water molecules", "context": "The etchant is met in peroxide baths. Clusters and etchants are crossed systematically, so this needn't be a workable etch, and one step's rate isn't a film's etch rate.", "cluster_smiles": "O[B:1](O)[OH:2]", "etchant_smiles": "[OH:3]O", "numbered_atoms": "1 is the centre, 2 leaves it, and 3 or an atom like it attacks. Protons on N, O, S and halogens are free to move, so the names are of the starting forms.", "total_charge": 0, "method": {"search": "A learned potential (OrbMol-v2), with a correction for the solvent that we fitted to DFT, searched at random for the complexes, intermediates and saddles, with protons passing directly or by way of the other molecules. It kept only paths on which the named etchant breaks the named bond, though a water may bind the centre too, and which leave the cluster's other bonds whole. So an attack by another of the molecules, on another bond or on a capping group may be faster. Most of that search ran on a quicker network that we taught to copy the potential, which then refined the lowest. All structures are closed shells, so no path by way of radicals, or of the solid's own electrons and holes, was searched.", "structures_and_vibrations": "B3LYP-D4 in PySCF, in a C-PCM continuum of water with SMD's radii (but at least 2 Å for metals), then converged the lowest candidates, followed each saddle downhill to both its ends by relaxations in short steps, and gave the vibrations, by differences of its forces. Its basis is def2-SVP on H to F, and def2-TZVP on heavier atoms without the main groups' f functions, with diffuse functions on N, chalcogens and halogens. Every structure, vibration and energy here is from DFT or beyond. ", "energies": "Final energies are single points by PySCF, in the def2-TZVPD basis with density fitting, in SMD's continuum of water at 25 °C, with SMD18's radii for Br and I and at least 2 Å for each metal. Elements past Kr have def2's scalar-relativistic core potentials, and there is no other relativity, no spin–orbit coupling and no counterpoise correction. The second continuum is C-PCM, with 1.2 times the van der Waals radii (1.32 Å for H, and at least 2.4 Å for metals) and no surface tensions. The values in a vacuum are on the same structures. There most ions with two or more negative charges don't bind their last electrons, which only the basis holds in. CCSD(T) is a composite estimate of its basis limit in a vacuum, with ωB97M-V's solvation energy added: Hartree–Fock in quadruple zeta, MP2's correlation extrapolated from triple and quadruple zeta (both by PySCF), and Psi4's DLPNO-CCSD(T) less its local MP2 in triple zeta, with its normal cut-offs, but for a tight one on pairs and looser ones on triples. The bases are jun-cc-pV(n+d)Z for H, B to F and Al to Cl, cc-pwCVnZ for the d block, and aug-cc-pwCVnZ less its highest diffuse shell for the heavier p block, with core potentials from Cu on. The d block's outer cores and the heavier p block's d shells are correlated, and other cores are frozen. On 14 small reactions of ours, the local approximation was 0.014 eV (0.6% of their mean size) from canonical CCSD(T) on average, and at most 0.04 eV (3%), and bound every complex a little too weakly.", "charges_and_bond_orders": "Charges, Wiberg's bond orders (both in intrinsic atomic orbitals) and frontier levels are ωB97M-V's in SMD. Atoms are numbered by their lines in that point's own structure, and angles are in degrees.", "free_energies": "A free energy adds to each method's energy the zero-point and thermal terms of a rigid rotor and harmonic oscillator, with Grimme's free-rotor entropy for soft modes, at 1 mol/L. Each state is the lowest arrangement that was found for it, with no symmetry number or entropy of conformers, so values are for one bond. Changes of conformer and of hydrogen bonds, the moves of protons away from an intermediate's centre or within the reactants' and products' complexes, and a metal's uptake of water are all taken to be fast.", "barriers_and_rates": "The barrier is the largest rise in free energy along the path, from the separate reactants, their complex, or any intermediate that is reached before that rise's top. B3LYP-D4, with estimated thermal terms, judges which minima off the path are so reached. But where such a minimum seemed deep enough to raise the barrier, and its way in lay within about 30 kJ/mol of that top, ωB97M-V at 25 °C settles it for all methods. Every method's barrier is along the path that is lowest by ωB97M-V, which needn't be its own lowest. Rates are Eyring's, with no tunnelling or recrossing. The continuum is that of pure water at 25 °C at every temperature, which is a rough stand-in for a hot or concentrated bath, and its own entropy is counted in the energy. Bringing molecules together costs a gas's entropy here, so a barrier from the separate reactants probably grows too fast with temperature, by roughly 15 kJ/mol in 100 K, and these rates give no reliable activation energy."}, "known_errors": "These calculations missed their check against measurements, in every method. On 31 measured rates of molecules in water, ωB97M-V's barriers are 13 kJ/mol (17%) off on average, which is over a hundredfold in rate. It orders 49 of 53 clearly different pairs of molecules' rates rightly, but its differences are about as far off as the measured ones are large. Against 19 etch rates of Si, Ge and their compounds, each taken as one site's barrier, it's 27 kJ/mol (30%) off, and orders only 16 of 21 clear pairs rightly, so it doesn't predict selectivities. Its 22 activation energies are 30 kJ/mol (51%) too low on average. No molecule tested an oxidation, fluoride's attack on Si, or any bond of Si or Ge but Si–O, and nothing tested HfO₂, ZrO₂, a low-k film or any III–V compound but AlN. For four reactions of fluoroborates, ωB97M-V's barriers are 16 kJ/mol (17%) off on average. In our own tests, three new searches in place of the one, with an earlier and less thorough way of following them up, moved 102 barriers by 4 kJ/mol (6%) on average, 13 of them by over 10, and by at most 26. Converging and vibrating the structures again in a triple-zeta basis on every atom moved 21 smaller cases' barriers by 1.2 kJ/mol (1.4%) on average, and by at most 4. The forces leave out the grid's response. Adding it, on a finer grid, moved 34 structures' free energies by 0.3 kJ/mol on average (0.4% of a typical barrier), and by at most 3.", "separate_reactants": {"about": "The zero of every level is the cluster alone at 1 mol/L, and the etchant together with its waters at 1 mol/L, each in the continuum.", "cluster": {"centre": "B2", "centre's_charge": 1.02, "centre's_neighbours": [{"atoms": "B2–O4", "group": "OH, which leaves", "length_ang": 1.371, "bond_order": 0.99, "charge": -0.76, "hydrogen_bonds_accepted": 0}, {"atoms": "B2–O1", "group": "OH", "length_ang": 1.371, "bond_order": 0.99, "charge": -0.76, "hydrogen_bonds_accepted": 0, "angle_from_the_leaving_atom": 120}, {"atoms": "B2–O3", "group": "OH", "length_ang": 1.371, "bond_order": 0.99, "charge": -0.76, "hydrogen_bonds_accepted": 0, "angle_from_the_leaving_atom": 120}], "highest_filled_eV": -11.843, "lowest_empty_eV": 0.612}, "etchant_with_its_waters": {"molecules": "H₂O₂ + 3 H₂O", "highest_filled_eV": -10.452}}, "mechanism": "associative: the centre takes a new group, and the bond breaks afterwards", "lowest_path_found": [{"point": "the reactants' complex", "molecules": "BH₃O₃ + H₂O₂ + 3 H₂O", "free_energy_at_25_C_kJ_per_mol": {"ωB97M-V": 24.8, "PBE0-D3(BJ)": 20.2, "r²SCAN-D4": 18.8, "LC-ωPBE-D3(BJ)": 26.8, "CCSD(T)": 27.9, "ωB97M-V in C-PCM": 22.2}, "energy_without_thermal_terms_by_ωB97M-V_kJ_per_mol": -28.3, "centre": "B2", "centre's_charge": 0.99, "centre's_neighbours": [{"atoms": "B2–O4", "group": "OH, which leaves", "length_ang": 1.37, "bond_order": 1.01, "charge": -0.75, "hydrogen_bonds_accepted": 0}, {"atoms": "B2–O1", "group": "OH", "length_ang": 1.364, "bond_order": 1.01, "charge": -0.75, "hydrogen_bonds_accepted": 1, "angle_from_the_leaving_atom": 121}, {"atoms": "B2–O3", "group": "OH", "length_ang": 1.381, "bond_order": 0.96, "charge": -0.73, "hydrogen_bonds_accepted": 1, "angle_from_the_leaving_atom": 119}]}, {"point": "saddle 1", "what": "Between the two ends of its descents, B2–O6 forms and H16 moves from O6 to O7.", "unstable_mode_per_cm": "351i", "that_mode_mostly_changes": ["O7–H16", "O6–H16"], "free_energy_at_25_C_kJ_per_mol": {"ωB97M-V": 60.0, "PBE0-D3(BJ)": 56.2, "r²SCAN-D4": 45.5, "LC-ωPBE-D3(BJ)": 59.8, "CCSD(T)": 67.7, "ωB97M-V in C-PCM": 60.6}, "energy_without_thermal_terms_by_ωB97M-V_kJ_per_mol": 11.1, "note": "By ωB97M-V, with the thermal terms, it lies under a neighbouring minimum, and so is no barrier from that side.", "centre": "B2", "centre's_charge": 0.91, "centre's_neighbours": [{"atoms": "B2–O4", "group": "OH, which leaves", "length_ang": 1.442, "bond_order": 0.83, "charge": -0.77, "hydrogen_bonds_accepted": 1}, {"atoms": "B2–O1", "group": "OH", "length_ang": 1.426, "bond_order": 0.89, "charge": -0.8, "hydrogen_bonds_accepted": 0, "angle_from_the_leaving_atom": 117}, {"atoms": "B2–O3", "group": "OH", "length_ang": 1.437, "bond_order": 0.83, "charge": -0.76, "hydrogen_bonds_accepted": 1, "angle_from_the_leaving_atom": 111}, {"atoms": "B2–O6", "group": "OH(O)", "length_ang": 1.649, "bond_order": 0.48, "charge": -0.34, "hydrogen_bonds_accepted": 0, "angle_from_the_leaving_atom": 107}], "other_changing_bonds": [{"atoms": "O6–H16", "length_ang": 1.152, "bond_order": 0.47}, {"atoms": "O7–H16", "length_ang": 1.278, "bond_order": 0.36}]}, {"point": "intermediate 1", "what": "an adduct", "molecules": "BH₄O₅⁻ + H₃O⁺ + 2 H₂O", "free_energy_at_25_C_kJ_per_mol": {"ωB97M-V": 62.0, "PBE0-D3(BJ)": 56.9, "r²SCAN-D4": 46.4, "LC-ωPBE-D3(BJ)": 61.2, "CCSD(T)": 69.4, "ωB97M-V in C-PCM": 65.0}, "energy_without_thermal_terms_by_ωB97M-V_kJ_per_mol": 4.4, "centre": "B2", "centre's_charge": 0.9, "centre's_neighbours": [{"atoms": "B2–O4", "group": "OH, which leaves", "length_ang": 1.489, "bond_order": 0.73, "charge": -0.74, "hydrogen_bonds_accepted": 1}, {"atoms": "B2–O1", "group": "OH", "length_ang": 1.445, "bond_order": 0.85, "charge": -0.81, "hydrogen_bonds_accepted": 0, "angle_from_the_leaving_atom": 112}, {"atoms": "B2–O3", "group": "OH", "length_ang": 1.457, "bond_order": 0.79, "charge": -0.77, "hydrogen_bonds_accepted": 1, "angle_from_the_leaving_atom": 110}, {"atoms": "B2–O6", "group": "O(O)", "length_ang": 1.515, "bond_order": 0.66, "charge": -0.44, "hydrogen_bonds_accepted": 1, "angle_from_the_leaving_atom": 106}]}, {"point": "saddle 2", "what": "Between the two ends of its descents, H12 moves from O9 to O4.", "unstable_mode_per_cm": "564i", "that_mode_mostly_changes": ["O4–H12", "O9–H12"], "free_energy_at_25_C_kJ_per_mol": {"ωB97M-V": 53.8, "PBE0-D3(BJ)": 48.7, "r²SCAN-D4": 38.0, "LC-ωPBE-D3(BJ)": 52.5, "CCSD(T)": 61.3, "ωB97M-V in C-PCM": 54.9}, "energy_without_thermal_terms_by_ωB97M-V_kJ_per_mol": 4.0, "note": "By ωB97M-V, with the thermal terms, it lies under a neighbouring minimum, and so is no barrier from that side.", "centre": "B2", "centre's_charge": 0.91, "centre's_neighbours": [{"atoms": "B2–O4", "group": "OH, which leaves", "length_ang": 1.516, "bond_order": 0.67, "charge": -0.68, "hydrogen_bonds_accepted": 1}, {"atoms": "B2–O1", "group": "OH", "length_ang": 1.437, "bond_order": 0.87, "charge": -0.81, "hydrogen_bonds_accepted": 0, "angle_from_the_leaving_atom": 111}, {"atoms": "B2–O3", "group": "OH", "length_ang": 1.448, "bond_order": 0.81, "charge": -0.76, "hydrogen_bonds_accepted": 1, "angle_from_the_leaving_atom": 109}, {"atoms": "B2–O6", "group": "O(O)", "length_ang": 1.505, "bond_order": 0.67, "charge": -0.44, "hydrogen_bonds_accepted": 1, "angle_from_the_leaving_atom": 106}], "other_changing_bonds": [{"atoms": "O4–H12", "length_ang": 1.233, "bond_order": 0.39}, {"atoms": "O9–H12", "length_ang": 1.188, "bond_order": 0.44}]}, {"point": "intermediate 2", "what": "an adduct", "molecules": "BH₅O₅ + 3 H₂O", "free_energy_at_25_C_kJ_per_mol": {"ωB97M-V": 47.0, "PBE0-D3(BJ)": 49.3, "r²SCAN-D4": 41.5, "LC-ωPBE-D3(BJ)": 49.6, "CCSD(T)": 50.5, "ωB97M-V in C-PCM": 55.5}, "energy_without_thermal_terms_by_ωB97M-V_kJ_per_mol": -7.7, "centre": "B2", "centre's_charge": 0.92, "centre's_neighbours": [{"atoms": "B2–O4", "group": "OH₂, which leaves", "length_ang": 1.609, "bond_order": 0.53, "charge": -0.63, "hydrogen_bonds_accepted": 0}, {"atoms": "B2–O1", "group": "OH", "length_ang": 1.427, "bond_order": 0.86, "charge": -0.8, "hydrogen_bonds_accepted": 0, "angle_from_the_leaving_atom": 107}, {"atoms": "B2–O3", "group": "OH", "length_ang": 1.425, "bond_order": 0.87, "charge": -0.81, "hydrogen_bonds_accepted": 0, "angle_from_the_leaving_atom": 107}, {"atoms": "B2–O5", "group": "O(O)", "length_ang": 1.475, "bond_order": 0.74, "charge": -0.48, "hydrogen_bonds_accepted": 0, "angle_from_the_leaving_atom": 107}]}, {"point": "saddle 3", "what": "Between the two ends of its descents, B2–O4 breaks.", "unstable_mode_per_cm": "220i", "that_mode_mostly_changes": ["B2–O4"], "free_energy_at_25_C_kJ_per_mol": {"ωB97M-V": 52.7, "PBE0-D3(BJ)": 56.7, "r²SCAN-D4": 47.6, "LC-ωPBE-D3(BJ)": 59.5, "CCSD(T)": 56.9, "ωB97M-V in C-PCM": 53.1}, "energy_without_thermal_terms_by_ωB97M-V_kJ_per_mol": -1.6, "centre": "B2", "centre's_charge": 0.92, "centre's_neighbours": [{"atoms": "B2–O4", "group": "OH₂, which leaves", "length_ang": 1.936, "bond_order": 0.3, "charge": -0.69, "hydrogen_bonds_accepted": 0}, {"atoms": "B2–O1", "group": "OH", "length_ang": 1.387, "bond_order": 0.95, "charge": -0.78, "hydrogen_bonds_accepted": 0, "angle_from_the_leaving_atom": 102}, {"atoms": "B2–O3", "group": "OH", "length_ang": 1.394, "bond_order": 0.94, "charge": -0.77, "hydrogen_bonds_accepted": 0, "angle_from_the_leaving_atom": 100}, {"atoms": "B2–O5", "group": "O(O)", "length_ang": 1.432, "bond_order": 0.81, "charge": -0.46, "hydrogen_bonds_accepted": 0, "angle_from_the_leaving_atom": 101}]}, {"point": "the products' complex", "molecules": "BH₃O₄ + 4 H₂O", "free_energy_at_25_C_kJ_per_mol": {"ωB97M-V": 29.2, "PBE0-D3(BJ)": 24.9, "r²SCAN-D4": 20.7, "LC-ωPBE-D3(BJ)": 32.9, "CCSD(T)": 31.0, "ωB97M-V in C-PCM": 23.2}, "energy_without_thermal_terms_by_ωB97M-V_kJ_per_mol": -20.6, "centre": "B2", "centre's_charge": 0.98, "centre's_neighbours": [{"atoms": "B2–O4", "group": "OH₂, which leaves", "length_ang": 3.986, "bond_order": 0, "charge": -0.78, "hydrogen_bonds_accepted": 1}, {"atoms": "B2–O1", "group": "OH", "length_ang": 1.352, "bond_order": 1.06, "charge": -0.76, "hydrogen_bonds_accepted": 0}, {"atoms": "B2–O3", "group": "OH", "length_ang": 1.362, "bond_order": 1.03, "charge": -0.74, "hydrogen_bonds_accepted": 0}, {"atoms": "B2–O6", "group": "O(O)", "length_ang": 1.404, "bond_order": 0.86, "charge": -0.42, "hydrogen_bonds_accepted": 1}]}], "barrier": {"at_25_C_kJ_per_mol": {"ωB97M-V": 62.0, "PBE0-D3(BJ)": 56.9, "r²SCAN-D4": 47.6, "LC-ωPBE-D3(BJ)": 61.2, "CCSD(T)": 69.4, "ωB97M-V in C-PCM": 65.0}, "range_over_the_methods_kJ_per_mol": 21.8, "that_range_as_percent_of_ωB97M-V's_barrier": 35, "by_ωB97M-V_it_runs": "from the separate reactants to intermediate 1", "its_parts_by_ωB97M-V_kJ_per_mol": {"energy_in_a_vacuum": -46.7, "the_continuum": 51.1, "zero_point_energy": 5.2, "thermal_enthalpy": -3.3, "minus_T_times_entropy": 55.7}, "the_same_rise_by_the_structures'_B3LYP-D4_kJ_per_mol": 56.9}, "rates": [{"celsius": 25, "barrier_by_ωB97M-V_kJ_per_mol": 62.0, "log10_of_the_rate_per_second_with_1_mol_per_L_of_etchant": {"ωB97M-V": 1.9, "PBE0-D3(BJ)": 2.8, "r²SCAN-D4": 4.5, "LC-ωPBE-D3(BJ)": 2.1, "CCSD(T)": 0.6, "ωB97M-V in C-PCM": 1.4}, "log10_of_the_dilute_rate_constant_from_the_separate_reactants_by_ωB97M-V_L_per_mol_s": 1.9}, {"celsius": 80, "barrier_by_ωB97M-V_kJ_per_mol": 72.4, "log10_of_the_rate_per_second_with_1_mol_per_L_of_etchant": {"ωB97M-V": 2.2, "PBE0-D3(BJ)": 2.9, "r²SCAN-D4": 4.4, "LC-ωPBE-D3(BJ)": 2.3, "CCSD(T)": 1.1, "ωB97M-V in C-PCM": 1.7}}], "net_reaction": {"about": "That bond's reaction with the neutral reagent, between separate molecules in the continuum with no explicit water, each at 1 mol/L but for water, which is pure. Against eight measured equilibria, ωB97M-V's net reactions are 28 kJ/mol (109%) too favourable for the four in which HF replaces a borate's OH, and 6 (47%) off on average for the rest.", "smiles": "OB(O)O + OO >> O + OOB(O)O", "free_energy_at_25_C_kJ_per_mol": {"ωB97M-V": 16.8, "PBE0-D3(BJ)": 17.2, "r²SCAN-D4": 13.7, "LC-ωPBE-D3(BJ)": 18.3, "CCSD(T)": 15.6, "ωB97M-V in C-PCM": 15.8}, "energy_without_thermal_terms_by_ωB97M-V_kJ_per_mol": 6.7}, "other_saddles_or_held_points": {"about": "These are the structures' own B3LYP-D4 energies, with no thermal terms, above the reactants' complex. None is on the paths above.", "list": [{"between": ["intermediate 1", "an adduct"], "is_a_saddle": true, "energy_kJ_per_mol": 35.2, "changing_bonds_ang": ["O–H 1.23", "O–H 1.19"]}, {"between": ["the reactants' complex", "intermediate 2"], "is_a_saddle": true, "energy_kJ_per_mol": 54.7, "changing_bonds_ang": ["O–H 1.51", "O–H 1.56", "O–H 1.02", "O–H 1.20", "O–H 1.22", "O–H 1.04"]}, {"between": ["the reactants' complex", "an adduct"], "is_a_saddle": true, "energy_kJ_per_mol": 57.0, "changing_bonds_ang": ["B–O 1.55", "O–H 1.53", "O–H 1.53", "O–H 1.19", "O–H 1.03", "O–H 1.03", "O–H 1.23"]}]}, "starts_in_the_search": 7438, "series": ["O[B:1](O)[OH:2] with each etchant"], "structures_ang": {"the separate cluster": ["O -1.341 0.285 -0.026", "B 0.000 -0.002 -0.001", "O 0.495 -0.889 0.920", "O 0.846 0.600 -0.897", "H -1.849 -0.193 0.647", "H 1.453 -1.019 0.852", "H 0.398 1.217 -1.495"], "the reactants' complex": ["O 1.372 -0.769 -0.644", "B 0.335 -1.162 -1.439", "O -0.457 -0.216 -2.060", "O 0.053 -2.490 -1.631", "O -0.938 2.204 0.431", "O -1.799 1.772 -0.640", "O 1.661 1.859 -0.373", "O -1.329 0.362 2.295", "O 0.845 -1.276 2.072", "H 1.502 0.221 -0.595", "H -1.145 -0.604 -2.622", "H 0.671 -3.081 -1.173", "H -1.101 1.515 1.147", "H -1.252 1.104 -1.122", "H 1.794 2.327 -1.212", "H 0.738 2.080 -0.096", "H -0.578 -0.283 2.233", "H -2.126 -0.155 2.103", "H 0.662 -2.219 2.201", "H 1.091 -1.191 1.124"], "saddle 1": ["O 0.512 2.755 0.115", "B 0.058 1.410 0.255", "O -1.353 1.258 0.028", "O 0.457 0.711 1.452", "O 2.124 0.533 -0.947", "O 0.687 0.570 -1.017", "O 0.052 -1.776 -0.999", "O -2.495 -1.199 -0.411", "O 0.947 -1.973 1.508", "H 1.466 2.844 0.248", "H -1.662 1.845 -0.677", "H 1.201 1.144 1.893", "H 2.372 0.982 -1.775", "H -0.937 -1.722 -0.884", "H 0.350 -2.401 2.140", "H 0.386 -0.542 -1.036", "H -2.174 -0.279 -0.235", "H -3.133 -1.113 -1.136", "H 0.754 -1.003 1.577", "H 0.389 -2.044 -0.098"], "intermediate 1": ["O -0.298 2.736 -0.264", "B -0.104 1.311 -0.126", "O 0.670 1.007 1.071", "O -1.393 0.566 -0.096", "O 0.077 1.036 -2.533", "O 0.703 0.719 -1.263", "O 0.769 -1.985 -1.401", "O 0.442 -1.284 2.450", "O -1.052 -1.851 0.423", "H -0.775 2.949 -1.078", "H 1.455 1.567 1.148", "H -1.286 -0.836 0.209", "H 0.660 1.734 -2.880", "H -2.046 1.008 0.465", "H -0.348 -2.066 -0.285", "H 0.857 -0.995 -1.376", "H -0.015 -1.124 3.290", "H 0.586 -0.386 2.044", "H -0.525 -1.774 1.294", "H 1.621 -2.331 -1.090"], "saddle 2": ["O -0.343 2.715 -0.260", "B -0.083 1.309 -0.121", "O 0.678 1.012 1.075", "O -1.377 0.522 -0.084", "O 0.065 1.049 -2.520", "O 0.710 0.730 -1.261", "O 0.796 -1.996 -1.446", "O 0.452 -1.282 2.496", "O -1.082 -1.828 0.408", "H -0.768 2.914 -1.106", "H 1.451 1.586 1.165", "H -1.277 -0.680 0.174", "H 0.666 1.719 -2.893", "H -2.040 0.933 0.493", "H -0.391 -2.069 -0.280", "H 0.877 -1.010 -1.396", "H 0.004 -1.106 3.338", "H 0.588 -0.394 2.076", "H -0.572 -1.787 1.272", "H 1.645 -2.340 -1.129"], "intermediate 2": ["O -2.934 0.216 -0.453", "B -1.750 -0.570 -0.330", "O -2.045 -1.919 0.022", "O -0.894 0.046 0.886", "O -0.942 -0.394 -1.552", "O 0.189 -1.303 -1.544", "O 1.249 -1.256 1.680", "O 2.157 0.261 -0.443", "O 0.397 2.304 0.214", "H -2.744 1.143 -0.653", "H -1.299 -2.497 -0.193", "H -0.134 -0.534 1.210", "H 1.242 -2.205 1.480", "H 0.927 -0.734 -1.204", "H 1.806 -0.848 0.980", "H 0.012 2.819 -0.513", "H 1.693 1.109 -0.258", "H 2.977 0.489 -0.908", "H -0.484 0.926 0.660", "H 0.578 2.946 0.919"], "saddle 3": ["O -2.299 -0.361 -0.168", "B -1.275 -1.281 0.009", "O -1.648 -2.543 0.468", "O -0.391 -0.590 1.587", "O -0.232 -1.150 -0.963", "O 0.827 -2.106 -0.717", "O -1.243 2.073 -1.107", "O 2.683 -0.293 -0.005", "O 0.825 1.642 0.650", "H -1.982 0.495 -0.526", "H -0.915 -3.174 0.406", "H 0.302 -1.197 1.892", "H -1.017 2.066 -2.052", "H 1.571 -1.495 -0.449", "H -1.788 2.867 -0.984", "H 0.139 1.912 -0.007", "H 2.104 0.483 0.179", "H 3.240 -0.025 -0.752", "H 0.082 0.252 1.356", "H 1.016 2.426 1.186"], "the products' complex": ["O 0.201 -2.536 -0.989", "B -0.548 -2.120 0.056", "O -1.653 -2.821 0.433", "O -2.285 1.408 0.704", "O -1.034 -0.620 1.824", "O -0.152 -0.956 0.734", "O -0.304 2.878 -0.456", "O 2.294 -1.050 -1.790", "O 1.665 0.987 -0.026", "H 0.984 -1.973 -1.239", "H -2.086 -2.408 1.199", "H -2.748 1.980 1.336", "H -1.533 0.169 1.438", "H 1.071 0.324 0.392", "H -1.603 1.988 0.273", "H -0.421 2.986 -1.412", "H 3.140 -1.467 -1.565", "H 2.235 -0.256 -1.209", "H 0.463 2.265 -0.357", "H 2.314 1.224 0.655"]}, "run_times": ["search by a learned potential (OrbMol-v2) plus a model of solvation, 2 runs (13 to 20 atoms): 121 to 1,060 s each on 16 vCPUs (AMD EPYC).", "convergence of saddles, with the descents to their ends, by B3LYP-D4 in C-PCM water, in PySCF, 8 runs (20 atoms): 171 to 1,171 s each on 8 vCPUs (AMD EPYC, Intel Xeon).", "relaxation of the lowest candidates by B3LYP-D4 in C-PCM water, in PySCF, 4 runs (20 atoms): 169 to 277 s each on 8 vCPUs (AMD EPYC).", "vibrations by B3LYP-D4 in C-PCM water, in PySCF, 7 runs (20 atoms): 194 to 395 s each on 16 vCPUs (AMD EPYC).", "search by a learned potential (OrbMol-v2) plus a model of solvation, 4 runs (3 to 8 atoms): 10 to 236 s each on 4 vCPUs (AMD EPYC).", "relaxation of the lowest candidates by B3LYP-D4 in C-PCM water, in PySCF, 5 runs (3 to 13 atoms): 17 to 130 s each on 4 vCPUs (AMD EPYC).", "vibrations by B3LYP-D4 in C-PCM water, in PySCF, 5 runs (3 to 13 atoms): 7 to 184 s each on 4 vCPUs (AMD EPYC, Intel Xeon).", "def2-TZVPD single points in PySCF, in four functionals in SMD water, and in ωB97M-V also in C-PCM and a vacuum, 12 runs (3 to 20 atoms): 18 to 440 s each on 4 vCPUs (AMD EPYC, Intel Xeon)."]}